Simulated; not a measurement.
{"material": "PtGa₂ on 4H-SiC(000-1)", "family": "contacts to silicon carbide", "design": {"semiconductor": "4H-SiC", "face": "(000-1)", "contact": "PtGa2"}, "name": "PtGa₂ on 4H-SiC(000-1)", "semiconductor": "4H-SiC", "semiconductor_face": "(000-1)", "contact": "PtGa2", "contact_structure": "fluorite type", "contact_space_group": "Fm-3m", "spin": "none, so any magnetic order is left out", "terminating_element": null, "segregated_element": null, "method": "Periodic cells of alternating semiconductor and contact, each with two interfaces and its own orientation of the contact, which takes the strain. The learned potential PET-MAD chose each cell's endings and arrangement. Our DFT code then relaxed all but the semiconductor's middle in r²SCAN (PAW, 480 eV). A barrier joins r²SCAN's Fermi level to the bulk's HSE06 band edges through the electrostatic potential in that middle, with spin–orbit coupling in the valence edge. It is the named face's, and the interface energy is the mean of that face's and the opposite one's. The interface energy is against the bulk semiconductor and the strained contact, whose strain energy is the learned potential's, at the chemical potentials given, and against the pure element for any added atoms. A relaxation has settled once its forces are under 0.12 eV/Å and the next step promises under 0.03 eV, or once they are under 0.35 eV/Å and two steps have gained under 0.03 eV.", "check_against_measurements": {"summary": "This method failed its comparison with measurements on such contacts. Against 8 published barriers of cleanly laid or reacted contacts on bare 6H-SiC, it was 0.39 eV off (root mean square), and 0.18 eV too high on average. Seven more, on oxygen-covered 3C-SiC, were 0.71 eV too low. Over all 15, the difference between two contacts was 0.51 eV off, which is worse than the 0.41 eV of predicting none, and had the right sign in only 12 of 23 pairs that differ by 0.2 eV or more. Most compounds, and interface energies, are unchecked. The calculated gaps are 0.11 to 0.14 eV under the measured ones in Hara's thesis (Kyoto University). So these values are this method's, and aren't known to be a real contact's.", "properties": {}}, "notes": ["with one cell, the barrier is that of the arrangement found, and another search could give a different one", "on this polar face the barrier is rough, as the potential's slope in the semiconductor's middle is followed in a straight line to the face", "every interface is clean and at 0 K; the search lets the outer 3 to 4 Å of each crystal mix, which for a reactive metal can take up most or all of the contact, as that may be only 11 Å thick", "the search is short and can miss the lowest arrangement, and the barriers have no image lowering or band bending", "the k-mesh is shifted to leave out the zone's centre, so states at a band's very edge aren't sampled; a negative barrier means that the Fermi level lies in the band, and its size is rough", "VASP supplied the band edges' small steps from the k-mesh to the true extrema, and the spin–orbit shift", "the search could add or remove outer atoms, so the element that meets the contact needn't be the one that usually ends this face"], "electron_barrier_eV": 1.32, "hole_barrier_eV": 1.82, "hse06_band_gap_eV": 3.14, "interface_energy_J_per_m2": 1.63, "values_are": "means over the cells", "cells_without_a_result": 0, "barrier_standard_error_eV": 0.27, "barrier_standard_error_is": "from the 0.27 eV by which such a contact's cells usually scatter", "chemical_potentials_against_the_elements_eV": {"Si": -0.36, "C": -0.36, "Pt": -0.95, "Ga": -0.47}, "cells": [{"contact_face": "(111)", "contact_strains_percent": [-3.0, -3.0], "area_angstrom2": 57.4, "formula": "C55Ga32Pt20Si63", "electron_barrier_eV": 1.32, "hole_barrier_eV": 1.82, "interface_energy_J_per_m2": 1.63, "rough_electron_barrier_at_the_opposite_face_eV": 1.64, "k_mesh": [4, 4, 1], "largest_force_eV_per_angstrom": 0.053, "relaxation_settled": true, "thickest_mixed_layer_angstrom": 0.0, "contact_atoms": 52, "contact_atoms_over_3.6_angstrom_from_the_semiconductors": 36, "structure_from_the_learned_potential": {"lattice_angstrom": [[6.152, 5.327, 0.0], [-7.689, 2.664, 0.0], [-3.699, -1.787, 38.014]], "species": ["Ga", "Ga", "Ga", "Ga", "Ga", "Ga", "Ga", "Ga", "Pt", "Pt", "Pt", "Pt", "Si", "Si", "Si", "Si", "Si", "Si", "Si", "C", "C", "C", "C", "C", "C", "Si", "Si", "Si", "Si", "Si", "Si", "Si", "C", "C", "C", "C", "C", "C", "C", "Si", "Si", "Si", "Si", "Si", "Si", "Si", "C", "C", "C", "C", "C", "C", "C", "Si", "Si", "Si", "Si", "Si", "Si", "Si", "C", "C", "C", "C", "C", "C", "C", "Si", "Si", "Si", "Si", "Si", "Si", "Si", "C", "C", "C", "C", "C", "C", "C", "Si", "Si", "Si", "Si", "Si", "Si", "Si", "C", "C", "C", "C", "C", "C", "C", "Si", "Si", "Si", "Si", "Si", "Si", "Si", "C", "C", "C", "C", "C", "C", "C", "Si", "Si", "Si", "Si", "Si", "Si", "Si", "C", "C", "C", "C", "C", "C", "C", "Si", "Si", "Si", "Si", "Si", "Si", "Si", "Pt", "Pt", "Pt", "Pt", "Ga", "Ga", "Ga", "Ga", "Ga", "Ga", "Ga", "Ga", "Pt", "Pt", "Pt", "Pt", "Ga", "Ga", "Ga", "Ga", "Ga", "Ga", "Ga", "Ga", "Pt", "Pt", "Pt", "Pt", "Ga", "Ga", "Ga", "Ga", "Ga", "Ga", "Ga", "Ga", "Pt", "Pt", "Pt", "Pt"], "cartesian_positions_angstrom": [[-1.758, 2.205, -15.287], [-2.555, 6.264, -15.027], [1.326, 4.93, -14.937], [-5.842, 3.546, -14.782], [0.393, 2.817, -13.331], [3.619, 5.735, -13.271], [-0.241, 6.642, -13.16], [-4.01, 4.318, -13.037], [-2.046, 2.829, -12.862], [-2.744, 6.406, -12.544], [1.42, 4.914, -12.353], [-6.169, 3.604, -11.913], [5.84, 5.2, -10.77], [1.456, 3.02, -10.721], [-1.689, 2.706, -10.506], [2.88, 5.383, -10.397], [-3.136, 5.418, -10.366], [-0.004, 5.367, -10.377], [-4.939, 2.867, -10.008], [-1.642, 0.908, -9.887], [-0.106, 3.563, -9.806], [-1.552, 6.276, -9.757], [-3.191, 3.625, -9.758], [2.983, 3.593, -9.74], [1.436, 6.324, -9.655], [-1.546, 0.884, -7.956], [-0.012, 3.543, -7.915], [-6.061, 3.504, -7.895], [-1.537, 6.24, -7.864], [3.042, 3.554, -7.862], [-3.076, 3.579, -7.863], [1.52, 6.222, -7.8], [0.024, 1.747, -7.342], [4.596, 4.451, -7.279], [-3.063, 1.786, -7.26], [-1.53, 4.449, -7.264], [1.514, 4.433, -7.244], [-4.598, 4.461, -7.21], [-0.012, 7.097, -7.189], [0.007, 1.768, -5.391], [1.529, 4.436, -5.35], [-4.612, 4.447, -5.334], [4.608, 4.447, -5.367], [-3.067, 1.78, -5.358], [-1.537, 4.442, -5.361], [-0.007, 7.108, -5.322], [-6.153, 3.559, -4.715], [3.075, 3.561, -4.718], [-3.072, 3.554, -4.72], [-1.548, 6.215, -4.718], [-1.53, 0.892, -4.734], [-0.005, 3.543, -4.732], [1.541, 6.216, -4.72], [-6.152, 3.552, -2.832], [3.076, 3.552, -2.832], [-3.076, 3.552, -2.832], [-1.538, 6.215, -2.832], [-1.538, 0.888, -2.832], [0.0, 3.552, -2.832], [1.538, 6.215, -2.832], [-4.614, 2.664, -2.209], [-3.076, 5.327, -2.209], [-1.538, 2.664, -2.209], [0.0, 5.327, -2.209], [0.0, 0.0, -2.209], [1.538, 2.664, -2.209], [3.076, 5.327, -2.209], [-4.614, 2.664, -0.315], [-3.076, 5.327, -0.315], [-1.538, 2.664, -0.315], [0.0, 5.327, -0.315], [0.0, 0.0, -0.315], [1.538, 2.664, -0.315], [3.076, 5.327, -0.315], [-6.152, 3.552, 0.315], [3.076, 3.552, 0.315], [-3.076, 3.552, 0.315], [-1.538, 6.215, 0.315], [-1.538, 0.888, 0.315], [0.0, 3.552, 0.315], [1.538, 6.215, 0.315], [-6.152, 3.552, 2.203], [3.076, 3.552, 2.203], [-3.076, 3.552, 2.203], [-1.538, 6.215, 2.203], [-1.538, 0.888, 2.203], [0.0, 3.552, 2.203], [1.538, 6.215, 2.203], [0.0, 1.776, 2.826], [1.538, 4.44, 2.826], [-4.614, 4.44, 2.826], [4.614, 4.44, 2.826], [-3.076, 1.776, 2.826], [-1.538, 4.44, 2.826], [0.0, 7.103, 2.826], [0.008, 1.784, 4.726], [1.526, 4.442, 4.726], [-4.609, 4.432, 4.718], [4.614, 4.438, 4.702], [-3.083, 1.774, 4.719], [-1.534, 4.429, 4.724], [0.002, 7.111, 4.72], [-6.144, 3.56, 5.381], [3.069, 3.546, 5.316], [-3.069, 3.54, 5.374], [-1.533, 6.211, 5.319], [-1.536, 0.893, 5.316], [-0.002, 3.552, 5.407], [1.525, 6.218, 5.378], [3.072, 3.542, 7.18], [-1.538, 0.888, 7.18], [-1.534, 6.214, 7.184], [-3.052, 3.54, 7.274], [1.519, 6.206, 7.281], [-6.151, 3.569, 7.285], [-0.006, 3.55, 7.333], [3.089, 5.322, 7.776], [-1.545, 7.977, 7.796], [-3.081, 5.335, 7.792], [-4.602, 2.667, 7.902], [1.563, 2.68, 7.941], [-0.032, 5.346, 7.949], [-1.543, 2.618, 7.949], [3.226, 5.01, 9.61], [-2.894, 5.626, 9.635], [5.819, 5.325, 9.646], [-4.544, 2.7, 9.758], [1.821, 3.096, 9.809], [-0.519, 5.432, 9.83], [-1.375, 2.142, 9.829], [-0.162, 7.455, 11.137], [-3.255, 1.33, 11.204], [-4.262, 4.569, 11.203], [-0.054, 3.544, 11.212], [4.299, 4.406, 12.274], [-2.29, 3.411, 12.416], [1.152, 1.687, 12.416], [0.919, 5.527, 12.43], [-0.823, 7.393, 13.783], [3.042, 6.354, 13.912], [-4.084, 4.843, 13.907], [-0.091, 3.54, 13.993], [1.339, 1.673, 14.972], [-2.415, 3.209, 15.004], [4.519, 4.427, 14.827], [0.749, 5.741, 14.98], [-1.596, 5.401, 15.945], [2.243, 3.912, 15.893], [-4.714, 2.657, 15.972], [-0.966, 1.317, 15.939], [1.411, 1.744, 17.537], [-2.429, 3.124, 17.599], [4.511, 4.418, 17.46], [0.702, 5.761, 17.558], [-0.887, 1.275, 18.535], [-4.762, 2.663, 18.603], [2.237, 3.955, 18.5], [-1.629, 5.372, 18.553], [-3.929, 4.863, 19.542], [-0.103, 3.532, 19.443], [-0.885, 7.548, 19.634], [2.95, 6.208, 19.501], [-0.83, 1.279, 21.111], [-4.785, 2.697, 21.198], [2.24, 3.99, 21.078], [-1.671, 5.353, 21.128], [3.013, 6.258, 22.074], [-0.992, 7.523, 22.374], [-0.115, 3.532, 22.03], [-3.937, 4.896, 22.164]]}, "structure_relaxed_in_r2scan": {"lattice_angstrom": [[6.152, 5.327, 0.0], [-7.689, 2.664, 0.0], [-3.503, -1.896, 37.954]], "species": ["Ga", "Ga", "Ga", "Ga", "Ga", "Ga", "Ga", "Ga", "Pt", "Pt", "Pt", "Pt", "Si", "Si", "Si", "Si", "Si", "Si", "Si", "C", "C", "C", "C", "C", "C", "Si", "Si", "Si", "Si", "Si", "Si", "Si", "C", "C", "C", "C", "C", "C", "C", "Si", "Si", "Si", "Si", "Si", "Si", "Si", "C", "C", "C", "C", "C", "C", "C", "Si", "Si", "Si", "Si", "Si", "Si", "Si", "C", "C", "C", "C", "C", "C", "C", "Si", "Si", "Si", "Si", "Si", "Si", "Si", "C", "C", "C", "C", "C", "C", "C", "Si", "Si", "Si", "Si", "Si", "Si", "Si", "C", "C", "C", "C", "C", "C", "C", "Si", "Si", "Si", "Si", "Si", "Si", "Si", "C", "C", "C", "C", "C", "C", "C", "Si", "Si", "Si", "Si", "Si", "Si", "Si", "C", "C", "C", "C", "C", "C", "C", "Si", "Si", "Si", "Si", "Si", "Si", "Si", "Pt", "Pt", "Pt", "Pt", "Ga", "Ga", "Ga", "Ga", "Ga", "Ga", "Ga", "Ga", "Pt", "Pt", "Pt", "Pt", "Ga", "Ga", "Ga", "Ga", "Ga", "Ga", "Ga", "Ga", "Pt", "Pt", "Pt", "Pt", "Ga", "Ga", "Ga", "Ga", "Ga", "Ga", "Ga", "Ga", "Pt", "Pt", "Pt", "Pt"], "cartesian_positions_angstrom": [[-1.87, 2.333, -15.263], [-2.625, 6.377, -15.091], [1.278, 5.033, -14.949], [-5.911, 3.619, -14.718], [0.388, 2.861, -13.328], [3.614, 5.736, -13.302], [-0.264, 6.689, -13.214], [-3.969, 4.284, -13.037], [-2.034, 2.802, -12.798], [-2.738, 6.404, -12.583], [1.414, 4.979, -12.371], [-6.175, 3.621, -11.942], [5.846, 5.206, -10.79], [1.444, 3.063, -10.754], [-1.694, 2.713, -10.47], [2.862, 5.403, -10.396], [-3.156, 5.43, -10.374], [-0.01, 5.374, -10.371], [-4.952, 2.88, -10.016], [-1.643, 0.902, -9.891], [-0.114, 3.568, -9.798], [-1.554, 6.282, -9.775], [-3.204, 3.64, -9.746], [2.969, 3.602, -9.748], [1.421, 6.345, -9.646], [-1.547, 0.878, -7.952], [-0.013, 3.54, -7.912], [-6.06, 3.504, -7.89], [-1.532, 6.237, -7.868], [3.038, 3.549, -7.866], [-3.08, 3.587, -7.856], [1.517, 6.227, -7.797], [0.022, 1.747, -7.338], [4.596, 4.443, -7.279], [-3.063, 1.789, -7.256], [-1.53, 4.449, -7.256], [1.516, 4.435, -7.242], [-4.601, 4.46, -7.197], [-0.013, 7.097, -7.18], [0.008, 1.764, -5.391], [1.529, 4.434, -5.35], [-4.611, 4.446, -5.331], [4.609, 4.444, -5.367], [-3.065, 1.779, -5.356], [-1.536, 4.442, -5.358], [-0.008, 7.104, -5.321], [-6.153, 3.556, -4.714], [3.074, 3.559, -4.716], [-3.071, 3.552, -4.716], [-1.548, 6.214, -4.714], [-1.53, 0.888, -4.732], [-0.004, 3.541, -4.731], [1.542, 6.214, -4.718], [-6.152, 3.552, -2.832], [3.076, 3.552, -2.832], [-3.076, 3.552, -2.832], [-1.538, 6.215, -2.832], [-1.538, 0.888, -2.832], [0.0, 3.552, -2.832], [1.538, 6.215, -2.832], [-4.614, 2.664, -2.209], [-3.076, 5.327, -2.209], [-1.538, 2.664, -2.209], [0.0, 5.327, -2.209], [0.0, 0.0, -2.209], [1.538, 2.664, -2.209], [3.076, 5.327, -2.209], [-4.614, 2.664, -0.315], [-3.076, 5.327, -0.315], [-1.538, 2.664, -0.315], [0.0, 5.327, -0.315], [0.0, 0.0, -0.315], [1.538, 2.664, -0.315], [3.076, 5.327, -0.315], [-6.152, 3.552, 0.315], [3.076, 3.552, 0.315], [-3.076, 3.552, 0.315], [-1.538, 6.215, 0.315], [-1.538, 0.888, 0.315], [0.0, 3.552, 0.315], [1.538, 6.215, 0.315], [-6.152, 3.552, 2.203], [3.076, 3.552, 2.203], [-3.076, 3.552, 2.203], [-1.538, 6.215, 2.203], [-1.538, 0.888, 2.203], [0.0, 3.552, 2.203], [1.538, 6.215, 2.203], [0.0, 1.776, 2.826], [1.538, 4.44, 2.826], [-4.614, 4.44, 2.826], [4.614, 4.44, 2.826], [-3.076, 1.776, 2.826], [-1.538, 4.44, 2.826], [0.0, 7.103, 2.826], [0.007, 1.784, 4.727], [1.52, 4.445, 4.728], [-4.612, 4.431, 4.719], [4.61, 4.438, 4.701], [-3.09, 1.774, 4.72], [-1.541, 4.426, 4.726], [0.0, 7.113, 4.721], [-6.145, 3.562, 5.38], [3.062, 3.548, 5.308], [-3.078, 3.536, 5.378], [-1.536, 6.21, 5.31], [-1.54, 0.895, 5.307], [-0.007, 3.552, 5.403], [1.519, 6.221, 5.381], [3.062, 3.547, 7.166], [-1.543, 0.892, 7.165], [-1.539, 6.213, 7.169], [-3.071, 3.536, 7.288], [1.511, 6.212, 7.293], [-6.153, 3.568, 7.293], [-0.012, 3.55, 7.332], [3.087, 5.326, 7.761], [-1.554, 7.976, 7.771], [-3.092, 5.342, 7.766], [-4.62, 2.666, 7.945], [1.559, 2.687, 7.944], [-0.046, 5.343, 7.945], [-1.548, 2.617, 7.943], [3.25, 5.028, 9.589], [-2.91, 5.624, 9.602], [5.815, 5.321, 9.61], [-4.609, 2.686, 9.83], [1.843, 3.1, 9.82], [-0.543, 5.407, 9.828], [-1.378, 2.133, 9.822], [-0.281, 7.4, 11.19], [-3.234, 1.325, 11.202], [-4.234, 4.587, 11.202], [-0.051, 3.527, 11.222], [4.418, 4.398, 12.276], [-2.292, 3.373, 12.425], [1.227, 1.685, 12.429], [0.908, 5.542, 12.445], [-0.789, 7.391, 13.79], [3.099, 6.306, 13.84], [-4.014, 4.891, 13.862], [-0.054, 3.518, 13.93], [1.402, 1.646, 14.984], [-2.396, 3.182, 14.96], [4.564, 4.444, 14.859], [0.785, 5.713, 14.994], [-1.588, 5.356, 15.913], [2.275, 3.889, 15.875], [-4.662, 2.631, 15.953], [-0.923, 1.337, 15.909], [1.515, 1.744, 17.544], [-2.347, 3.149, 17.546], [4.623, 4.435, 17.455], [0.791, 5.777, 17.54], [-0.831, 1.324, 18.5], [-4.67, 2.66, 18.574], [2.311, 3.974, 18.458], [-1.556, 5.374, 18.536], [-3.872, 4.879, 19.482], [-0.036, 3.543, 19.39], [-0.838, 7.568, 19.566], [3.015, 6.195, 19.477], [-0.724, 1.294, 21.097], [-4.654, 2.691, 21.13], [2.399, 3.993, 21.049], [-1.529, 5.395, 21.11], [3.13, 6.244, 22.051], [-0.881, 7.557, 22.325], [0.048, 3.552, 21.924], [-3.782, 4.874, 22.076]]}}], "notes_on_the_results": {"notes": ["the chemical potentials given are in the middle of the range that the two crystals allow; the search could add or remove atoms at those, as if from a reservoir, and the interface energy includes what that gained; had the two crystals been their only source, with pure elements left over, the same cells would give about 2.6 J/m², or less if those elements reacted in turn"]}, "run_times": ["structure search with the learned potential PET-MAD (170 atoms): 868 s on 16 vCPUs (AMD EPYC).", "r²SCAN relaxation in our DFT code (170 atoms): 384 s on 16 vCPUs (Intel Xeon).", "r²SCAN single point in our DFT code (170 atoms): 567 s on 16 vCPUs (AMD EPYC)."]}